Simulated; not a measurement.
{"formula": "Nb(O2)F5", "space_group": "Imm2", "property": "electric field gradients and quadrupole couplings", "method": {"name": "r²SCAN+rVV10", "program": "dft", "known_error": "In our tests on 74 crystals, none a known magnet or with a U, 83 quadrupole couplings lay typically 10% from the measured ones, but small ones can be far off, and in four salts with nearly degenerate d orbitals Fe's Mössbauer splittings were mostly 1.6 to 3 times too large."}, "notes": ["The gradients are for atoms at rest. Vzz is the tensor's principal value of largest size. A coupling is the size of eQVzz/h, for the isotope's tabulated quadrupole moment Q (Stone, IAEA, INDC(NDS)-0833, 2021). A site's number counts its element's sites in the structure's order.", "The gradients are those of the magnetic state, whose order, uneven filling of the orbitals or slight distortion can give a site a gradient or an asymmetry that the structure's symmetry forbids. Where it makes a site's atoms differ, the largest is given. An NQR line leaves out the hyperfine field of that order, which would split it.", "The remaining notes are on the crystal's structure and ground state.", "Where the moments lie on non-metals, the gap in r²SCAN+rVV10 can be far narrower than a hybrid functional's.", "r²SCAN+rVV10 can choose the wrong magnetic order, or give one to a crystal that really has none."], "structure": {"cell": {"a": 7.069, "b": 8.04, "c": 4.24}, "sites": [["Nb", "2a", 0, 0, 0], ["O", "2b", 0, 0.5, 0.073], ["O", "2b", 0, 0.5, 0.7883], ["F", "2a", 0, 0, 0.4474], ["F", "8e", 0.1815, 0.1598, 0.9106]], "relaxed_in": "r²SCAN+rVV10", "starting_structure": "a calculated one from the Alexandria database"}, "values": {"sites": {"Nb": {"Vzz_1e21_V_per_m2": 21.5, "asymmetry": 0.01, "Vzz_axis": "along c (towards a neighbouring F)", "isotope": "93Nb", "quadrupole_coupling_size_MHz": 166, "highest_NQR_line_MHz": 27.7}, "O1": {"Vzz_1e21_V_per_m2": 14.3, "asymmetry": 0.03, "isotope": "17O", "quadrupole_coupling_size_MHz": 8.85, "highest_NQR_line_MHz": 2.65}, "O2": {"Vzz_1e21_V_per_m2": 14.4, "asymmetry": 0.02, "isotope": "17O", "quadrupole_coupling_size_MHz": 8.9, "highest_NQR_line_MHz": 2.67}, "F1": {"Vzz_1e21_V_per_m2": 9.76, "asymmetry": 0.02}, "F2": {"Vzz_1e21_V_per_m2": 5.46, "asymmetry": 0.45}}}, "ground_state": {"method": "r²SCAN+rVV10", "program": "dft", "energy_above_hull_meV_per_atom": 67, "magnetic_order": "antiferromagnetic"}, "notes_on_the_results": {"notes": ["By Löwdin's projections, Nb's d orbitals hold 2.67 electrons, and dxy + dx²−y² − (dxz + dyz)/2 − dz² is +0.10, with z along the axis of Vzz. These counts move charge from anions to cations, so they compare only between sites with like neighbours, and to about 0.03 electron. A positive imbalance makes Vzz more positive, but uneven p orbitals, which aren't counted, often outweigh it."]}, "run_times": {"this_property": ["r²SCAN+rVV10 single point with electric field gradients (16 atoms, 180 k-points, spin-polarised): 23 s on 16 vCPUs (AMD EPYC).", "r²SCAN+rVV10 single point (16 atoms, 180 k-points, spin-polarised): 25 s on 16 vCPUs (AMD EPYC).", "Together these used 13 vCPU-minutes."]}}